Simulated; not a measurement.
{"formula": "PtSbSe", "space_group": "P2_13", "property": "surface energy and work function", "of": {"face": "(1 0 0)", "termination": "SbSe, with 2 Pt at 0.77 Å beneath it as cut"}, "method": {"name": "r²SCAN on a slab", "program": "dft", "known_error": "In our r²SCAN tests, work functions were 0.2 eV too low on average and up to 0.7 (37 faces of 16 crystals), and five elements' mean surface energies within 21% of measurement; compounds' are untested."}, "notes": ["The surface stress is rough: in our test on one face of a metal, it went from 0.8 to 1.9 N/m with the mesh and the thickness.", "The cut breaks 4.9 Pt–Sb (2.65 Å) and 4.9 Pt–Se (2.66 Å) bonds per nm², for the two new faces together.", "The slab is bare and stoichiometric. A learned potential (PET-OMat) chose its cut and starting positions, from which r²SCAN relaxed it. A reconstruction may have been missed, and no other thickness was tried.", "The values leave out spin–orbit coupling."], "structure": {"cell": {"a": 6.39}, "sites": [["Pt", "4a", 0.0002, 0.0002, 0.0002], ["Sb", "4a", 0.6234, 0.6234, 0.6234], ["Se", "4a", 0.3815, 0.3815, 0.3815]], "relaxed_in": "r²SCAN", "starting_structure": "a calculated one from the Materials Project", "slab": {"atoms": 24, "thickness_A": 12.8, "surface_cell": {"a": 6.39, "b": 6.39, "gamma": 90.0}}}, "values": {"surface_energy_J_per_m2": 0.41, "work_function_eV": 4.88, "tensile_surface_stress_averaged_over_directions_N_per_m": 2.8, "outer_atoms_move_out_from_slab_middle_A": {"Se": -0.06, "Sb": 0.06}}, "ground_state": {"method": "r²SCAN", "program": "dft", "energy_above_hull_meV_per_atom": 22, "magnetic_order": "none"}, "run_times": {"this_property": ["The learned potential PET-OMat, first guess at the structure, which DFT may not use (12 atoms): 8 s on 4 vCPUs (AMD EPYC).", "The learned potential PET-OMat, screening and relaxations of candidate slabs, 3 runs (at most 112 atoms): from 74 s (1 face) to 2.8 min (8 faces) on 16 vCPUs (AMD EPYC), summing to 5.5 min.", "r²SCAN relaxation in a fixed cell, 5 runs (cell with vacuum): from 39 s (36 atoms, 16 k-points, 6 steps) to 5.9 min (72 atoms, 12 k-points, 7 steps) on 16 vCPUs (AMD EPYC), summing to 10 min.", "r²SCAN single point, 8 runs: from 23 s (12 atoms, 891 k-points) to 3.8 min (72 atoms, 24 k-points, cell with vacuum) on 16 vCPUs (AMD EPYC), summing to 11 min.", "r²SCAN single point (12 atoms, 648 k-points): 71 s on 4 vCPUs (AMD EPYC).", "Together these used 7.1 vCPU-hours.", "These runs were for 5 cuts of its faces together."]}}